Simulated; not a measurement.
{"formula": "NaPd5As2", "space_group": "Immm", "property": "electric field gradients and quadrupole couplings", "method": {"name": "r²SCAN", "program": "dft", "known_error": "In our tests on 74 crystals, 83 quadrupole couplings of various elements lay typically 10% from the measured ones, and within 25% four times in five, though small ones can be far off."}, "notes": ["The gradients are for atoms at rest. Vzz is the tensor's principal value of largest size. A coupling is the size of eQVzz/h, for the isotope's tabulated quadrupole moment Q (Stone, IAEA, INDC(NDS)-0833, 2021). A site's number counts its element's sites in the structure's order."], "caution": "Some of these results are doubtful; see the notes after them.", "structure": {"cell": {"a": 3.97, "b": 7.261, "c": 9.609}, "sites": [["Na", "2a", 0, 0, 0], ["Pd", "2d", 0.5, 0, 0.5], ["Pd", "8l", 0, 0.1922, 0.3481], ["As", "4j", 0.5, 0, 0.2481]], "relaxed_in": "r²SCAN", "starting_structure": "a calculated one from the Alexandria database"}, "values": {"sites": {"Na": {"Vzz_1e21_V_per_m2": 0.29, "asymmetry": 0.23, "isotope": "23Na", "quadrupole_coupling_size_MHz": 0.72, "highest_NQR_line_MHz": 0.363}, "Pd1": {"Vzz_1e21_V_per_m2": null}, "Pd2": {"Vzz_1e21_V_per_m2": null}, "As": {"Vzz_1e21_V_per_m2": 11.5, "asymmetry": 0.58, "Vzz_axis": "along a", "isotope": "75As", "quadrupole_coupling_size_MHz": 86.6, "highest_NQR_line_MHz": 45.6}}}, "ground_state": {"method": "r²SCAN", "program": "dft", "energy_above_hull_meV_per_atom": 15, "magnetic_order": "none"}, "notes_on_the_results": {"notes": ["In 10²¹ V/m², Vzz comes out as −3.98 (asymmetry 0.13) at Pd1 and −3.43 (asymmetry 0.77) at Pd2. That isn't given as a value, since it's what is left of large parts that cancel, on which our codes have disagreed.", "By Löwdin's projections, As's p orbital along the axis of Vzz holds 1.11 electrons, and the two across it 1.24 each on average. These counts move charge from anions to cations, so they compare only between sites with like neighbours, and to about 0.03 electron. In our tests an imbalance of under 0.2 electron followed the gradient poorly.", "At Na, a coarser mesh of k-points may change the gradient by up to a quarter, or by 0.04 × 10²¹ V/m² where it is small."]}, "run_times": {"this_property": ["r²SCAN single point with electric field gradients, 2 runs (8 atoms): 13 s (1,536 k-points) and 32 s (3,600 k-points) on 16 vCPUs (Intel Xeon).", "r²SCAN single point (8 atoms, 640 k-points): 30 s on 4 vCPUs (Intel Xeon).", "Together these used 14 vCPU-minutes."]}}